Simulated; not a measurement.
{"formula": "BaB4O7", "space_group": "Pnma", "property": "refractive index and optical absorption", "method": {"name": "r²SCAN by independent particles, moved to HSE06's gap, without excitons, local fields, phonons or spin–orbit coupling", "program": "dft", "known_error": "In our tests on 54 crystals with direct gaps over 1.2 eV, it missed the refractive index measured below the gap by 3% on average, while Abbe numbers were about a quarter too high, and absorption near the edge was often only half the measured."}, "notes": ["The onsets share the error of HSE06's gap. In our tests on 19 crystals other than halides to which it gave over 6 eV, HSE06 missed the measured gap, mostly an edge of absorption, by 0.65 eV on average, and was usually too narrow.", "Coordinates of k are in the reciprocal axes of the conventional cell.", "The remaining notes are on the crystal's structure and ground state.", "The measured crystal that matches it was made under high pressure, and may be only metastable at normal pressure.", "The gap in r²SCAN is typically 20 to 30% too narrow, by our tests."], "structure": {"cell": {"a": 9.014, "b": 10.997, "c": 4.306}, "sites": [["Ba", "4c", 0.1473, 0.25, 0.2297], ["B", "8d", 0.0894, 0.6264, 0.2062], ["B", "8d", 0.1578, 0.0005, 0.7216], ["O", "4c", 0.3665, 0.25, 0.7861], ["O", "8d", 0.0634, 0.1045, 0.7041], ["O", "8d", 0.1089, 0.6059, 0.8748], ["O", "8d", 0.1957, 0.538, 0.3777]], "relaxed_in": "r²SCAN", "starting_structure": "a measured one from the Crystallography Open Database"}, "values": {"refractive_index_at_long_wavelengths": 1.74, "electronic_permittivity": 3.02, "refractive_index_at_589_nm": 1.75, "birefringence_at_long_wavelengths": 0.003, "birefringence_at_589_nm": 0.003, "abbe_number": 97, "onset_of_direct_absorption_at_1_per_μm_eV": 8.86, "onset_above_band_gap_eV": 0.47, "onset_of_direct_absorption_at_10_per_μm_eV": 9.56, "direct_absorption_at_589_nm_per_μm": 0, "efficiency_of_an_ideal_solar_cell_0.5_μm_thick_by_direct_absorption_percent": 0.0}, "measured": ["Measured on BaB4O7 (P21/c): refractive index 1.666 (powder, at 589 nm, greatest principal value, grain immersion in white light)."], "ground_state": {"method": "r²SCAN", "program": "dft", "energy_above_hull_meV_per_atom": 0, "magnetic_order": "none"}, "notes_on_the_results": {"notes": ["Every transition is moved up by 1.19 eV, which makes the least direct gap 8.54 eV, as in HSE06. The band gap in HSE06 is 8.39 eV, and without phonons nothing is absorbed between the two.", "The transition across r²SCAN's least direct gap, at a point near k = (0, 0, 0.05), is weak: its Kane energy 2|p|²/m is 0.02 eV, as a mean over polarisations (0.00 along a, 0.00 along b and 0.05 along c). The first transition at that point whose mean Kane energy is 1 eV or more lies 1.67 eV higher.", "Direct absorption that is under 1 per μm, but can still matter in a thick piece, begins at the least direct gap of 8.54 eV.", "Some polarisation reaches 1 per μm at 8.70 eV, and at 8.95 eV all of them do, a spread of 0.25 eV. By axis, it is first reached at 8.90 eV along a, 8.95 eV along b and 8.70 eV along c.", "Up to 16 eV, the mean ε₂, smoothed, has peaks of 3.4 at 11.1 eV and 3.8 at 12.8 eV."]}, "run_times": {"this_property": ["HSE06 single point with band energies (48 atoms, 12 k-points, bands at 2 k-points): 34 s on 16 vCPUs (AMD EPYC).", "r²SCAN single point with independent-particle optics (48 atoms, 40 k-points, 142 empty bands): 26 min on 4 vCPUs (AMD EPYC).", "r²SCAN single point with independent-particle optics (48 atoms, 40 k-points, 1 k-point for the optics, 106 empty bands): 22 s on 16 vCPUs (Intel Xeon).", "Together these used 2.0 vCPU-hours."]}}